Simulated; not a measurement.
{"formula": "AgAlO2", "space_group": "R-3m", "property": "refractive index and optical absorption", "method": {"name": "r²SCAN by independent particles, moved to HSE06's gap, without excitons, local fields, phonons or spin–orbit coupling", "program": "dft", "known_error": "In our tests on 54 crystals with direct gaps over 1.2 eV, it missed the refractive index measured below the gap by 3% on average, while Abbe numbers were about a quarter too high, and absorption near the edge was often only half the measured."}, "notes": ["The onsets share the error of HSE06's gap. In our tests on 80 compounds of Cu or Ag, HSE06 missed the measured gap by 0.35 eV on average, and was usually too narrow.", "Coordinates of k are in the reciprocal axes of the conventional cell.", "The remaining notes are on the crystal's structure and ground state.", "r²SCAN puts Cu's and Ag's filled d levels too high, so such a compound's gap is typically 0.8 to 1.5 eV too narrow, and can close."], "caution": "Some of these results are doubtful; see the notes after them.", "structure": {"cell": {"a": 2.88, "c": 18.39}, "sites": [["Ag", "3a", 0, 0, 0], ["Al", "3b", 0, 0, 0.5], ["O", "6c", 0, 0, 0.1148]], "relaxed_in": "r²SCAN", "starting_structure": "a calculated one from the Materials Cloud three-dimensional crystals database, as copied in the data set Massive Atomic Diversity"}, "values": {"refractive_index_at_long_wavelengths": 2.22, "electronic_permittivity": 4.92, "refractive_index_at_589_nm": 2.32, "refractive_index_at_589_nm_by_polarisation": {"across c": 2.36, "along c": 2.24}, "birefringence_at_long_wavelengths": 0.084, "birefringence_at_589_nm": 0.119, "abbe_number": 16, "onset_of_direct_absorption_at_1_per_μm_eV": 4.16, "onset_above_band_gap_eV": 1.35, "onset_of_direct_absorption_at_10_per_μm_eV": 4.2, "direct_absorption_at_589_nm_per_μm": 0, "efficiency_of_an_ideal_solar_cell_0.5_μm_thick_by_direct_absorption_percent": 0.0}, "ground_state": {"method": "r²SCAN", "program": "dft", "energy_above_hull_meV_per_atom": 0, "magnetic_order": "none"}, "notes_on_the_results": {"notes": ["Every transition is moved up by 0.79 eV, which makes the least direct gap 4.16 eV, as in HSE06. The band gap in HSE06 is 2.80 eV, and without phonons nothing is absorbed between the two.", "The transition across r²SCAN's least direct gap, at a point near k = (0.43, 0, 1.29), is allowed: its Kane energy 2|p|²/m is 4.0 eV, as a mean over polarisations (6.0 across c and 0.03 along c).", "Some polarisation reaches 1 per μm at 4.16 eV, and at 4.38 eV all of them do, a spread of 0.22 eV. By axis, it is first reached at 4.16 eV across c and 4.38 eV along c.", "Up to 11 eV, the mean ε₂, smoothed, has a peak of 10 at 5.5 eV.", "Sunlight (AM1.5G) offers 3.1 mA/cm² above the band gap of 2.80 eV, of which a film 500 nm thick on a mirror, with no reflection at its front, absorbs 0.0. With only the radiative loss of a perfect absorber with that gap, a film's efficiency would be 0.0%. That counts only direct absorption. With so indirect a gap a real film also absorbs with a phonon's help, as silicon does, and could be far more efficient."]}, "run_times": {"this_property": ["HSE06 single point with band energies (4 atoms, 256 k-points, bands at 2 k-points): 12 s on 16 vCPUs (AMD EPYC).", "r²SCAN single point with independent-particle optics, 2 runs (4 atoms, 432 k-points): 2 s (1 k-point for the optics, 7 empty bands) and 15 s (12 empty bands) on 4 vCPUs (AMD EPYC).", "Together these used 4.3 vCPU-minutes."]}}